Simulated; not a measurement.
{"formula": "EuCo2Ga3", "space_group": "Cmcm", "property": "magnetic ground state among collinear orders", "method": {"name": "r²SCAN", "program": "dft", "known_error": "On metals of V to Ni other than oxides and halides in our tests, it told rightly whether a magnet has a net moment or is an antiferromagnet in 82 of 96, made strong magnets' net moments 14% too large on average, and gave moments to 13 of 22 that have no magnetic order. Its competing phases and elements may have used one too. Put on one zero, their energies agreed within 0.13 meV per atom in nine of ten, but about one magnetic run in fifty ended in another state."}, "notes": ["The moments are spins alone, and a site's is that within a sphere whose radius is about 0.4 of its atom's shortest bond.", "r²SCAN puts Eu's filled 4f levels too high, which narrows the gap of a compound of divalent Eu or closes it, and its volume can be 5% too small. r²SCAN puts the magnetic metals Cr, Fe and Co too low in energy beside many of their compounds, so one that has been made can seem unstable, most of all where that element is among its competing phases.", "r²SCAN can give a metal moments that are too large, or that the real one lacks, and can choose the wrong order."], "caution": "Some of these results are doubtful; see the notes after them.", "values": {"magnetic_order": "antiferromagnetic", "kind_of_order_is_decided_in_this_method": true, "net_moment_μB_per_formula_unit": 0.0, "site_moments_μB": {"Eu": [6.83, -6.83], "Co": [1.47, -1.47]}, "list_of_orders": [{"order": "the ground state's order (spins opposed in none of the Co–Co pairs at 2.47 Å, all at 4.12 Å, none at 4.21 Å and none of the Co–Eu pairs at 3.41 Å)", "energy_meV_per_magnetic_atom": -13.9}, {"order": "spins opposed in none of the Co–Co pairs at 2.47 Å, all at 4.12 Å, none at 4.21 Å and all of the Co–Eu pairs at 3.41 Å", "energy_meV_per_magnetic_atom": -3.2}, {"order": "spins opposed in none of the Co–Co pairs at 2.47 Å, half at 4.12 Å, all at 4.21 Å and none of the Co–Eu pairs at 3.41 Å", "energy_meV_per_magnetic_atom": -0.5}, {"order": "parallel spins", "energy_meV_per_magnetic_atom": 0}, {"order": "Co opposed to Eu (spins opposed in none of the Co–Co pairs at 2.47 Å, none at 4.12 Å, none at 4.21 Å and all of the Co–Eu pairs at 3.41 Å)", "energy_meV_per_magnetic_atom": 11.9}, {"order": "spins opposed in all of the Co–Co pairs at 2.47 Å, all at 4.12 Å, all at 4.21 Å and half of the Co–Eu pairs at 3.41 Å", "energy_meV_per_magnetic_atom": 103}]}, "structure": {"cell": {"a": 10.044, "b": 8.05, "c": 4.954}, "sites": [["Eu", "4c", 0, 0.1606, 0.25], ["Co", "8e", 0.2913, 0, 0], ["Ga", "4c", 0, 0.5614, 0.25], ["Ga", "8g", 0.1934, 0.7739, 0.25]], "relaxed_in": "r²SCAN", "starting_structure": "a measured one from the Crystallography Open Database"}, "ground_state": {"method": "r²SCAN", "program": "dft", "energy_above_hull_meV_per_atom": 3}, "notes_on_the_results": {"notes": ["By their coarse meshes of k-points, the list's energies can be several meV off.", "Co spins are parallel out to 2.48 Å, and opposed in all of the Co–Co pairs at 4.11 Å and in none at 4.19 Å. Eu spins are parallel out to 4.95 Å, and opposed in all of the Eu–Eu pairs at 5.78 Å and in none at 6.00 Å. The spins form (010) layers 1.4 Å apart, three up and three down.", "This is the lowest state found from 21 collinear starts. The list's distances and energies, per Eu or Co atom, are from rougher runs with fewer k-points, on the structure relaxed from parallel spins. With the two compared states relaxed and with the full k-points, this state lies 14.6 meV per Eu or Co atom below parallel spins. The list leaves out further states, from +3.5 up."]}}